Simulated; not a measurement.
{"material": "amorphous SiO₂/largely crystalline HfO₂ with an oxide layer of 50% Li and 50% P", "family": "dipole layers between amorphous silica and largely crystalline hafnia", "design": {"dopant": "Li", "codopant": "P", "share": 50}, "added_cations_1e14_per_cm2": {"Li": 3.63, "P": 3.63}, "method": "Learned potentials made this structure. NEP89 quenched the two films, and PET-MAD relaxed them, and then, with every mass set to 25 u, melted the middle of the stack at 5000 K, held it at 3200 K for 4.5 ps, cooled it to 1400 K in 9 ps and then to 100 K, and relaxed it. r²SCAN at 500 eV (PAW, Γ point, dipole correction) then relaxed it for up to 12 steps, towards 0.12 eV/Å. Atoms tagged 0 stayed where the potentials put them, and those tagged 2 moved as one body. The undoped stacks' and crystalline oxides' values were calculated beforehand in the DFT code, with the same PAW files. A threshold shift is the vacuum step of a blank, which is the same stack with a layer of HfO₂, less this stack's. In trials with P alone, no chain of bonds joined the silica to the hafnia in 3 of 16 cells. The shift of such a cell is that of two separate faces with the oxide between them, and not of a bonded gate stack.", "check_against_measurements": "This method missed its check: for six elements, differences between mean shifts were 0.32 V off, where 0.25 was allowed and predicting no change gives 0.44. That supports a large change's direction, and not its size. The other quantities are unchecked. No measured shift was compared for Li. No measured shift was compared for P.", "limits": "There is no silicon channel, gate metal or fixed charge, and the layer was put at the interface by hand. The potentials have no explicit long-range electrostatics. PET-MAD's energies favour large dipoles more than r²SCAN's do, so it probably exaggerates differences between layers. The slab's free faces can set its gap. The melt's height is fixed by an assumed volume for each oxide, which the added thickness mostly repeats.", "note": "This is one small glass. Its step scatters from glass to glass by 0.6 to 1.2 V, depending on the layer, so only the mean of many is a prediction. A state's shares are as the DFT code divides it among the atoms, and another division would give other shares.", "zero_of_the_shifts": "The blank only adds HfO₂ to HfO₂, which should shift nothing, yet its vacuum step lies 0.26 ± 0.05 V from that of the stack with no layer, for an unknown cause. So the zero of these shifts is unsure by about that much, and those from the blank were mostly more negative than the measured ones.", "threshold_shift_of_all_cells_V": {"mean": -0.717, "standard_error": 0.1, "cells": 127, "mean_from_the_stack_with_no_layer": -0.445}, "r2SCAN": {"vacuum_step_hafnia_less_silica_eV": -0.828, "slab_gap_eV": 4.253, "highest_filled_state_shares": {"O": 0.94, "Si": 0.0, "Hf": 0.05, "Li": 0.01, "P": 0.0}, "lowest_empty_state_shares": {"O": 0.39, "Si": 0.0, "Hf": 0.61, "Li": 0.0, "P": 0.0}, "threshold_shift_V": -0.849, "largest_force_left_eV_per_angstrom": 0.087, "dopants": {"Li": {"effective_coordination_number": 2.89, "oxygen_bond_angstrom": 1.92, "share_of_its_oxygens_on_Si": 0.17, "share_of_its_oxygens_on_Hf": 0.58}, "P": {"effective_coordination_number": 3.76, "oxygen_bond_angstrom": 1.532, "share_of_its_oxygens_on_Si": 0.07, "share_of_its_oxygens_on_Hf": 0.67}}, "Si_O_Si_bridges": 44, "oxygens_on_one_Si": 8, "O_O_bonds": 0}, "structure_from_the_learned_potentials": {"cell_angstrom": [10.5, 10.5, 29.0], "elements": "O O O O Si O O Si Si Si O O Si O O O O Si Si O O O O O Si Si O Si O O O O O Si Si Si O Si Si Si Si O O O O O O Si O O O O O O O O O O Si Si Si O O Si O O Si O O O Si O O O Hf O O Hf O O O Hf O O Hf O Hf Hf O O O O Hf Hf Hf O O O Hf Hf O O O O O O O Hf Hf Hf Hf O O Hf Hf O O O O Hf O O Hf Hf O Hf O Hf O O O Hf O O O O O O Hf O O O O O O O O O Li O P P O Li O O O P Li O P Li O O", "tags": "01001011111001110110111010011010100000000111001001101010000100000110111021211212122221222112111221122222221111111222111112112112121212122222121111111111111111111111", "positions_angstrom": [[6.782, 2.084, 7.438], [9.716, 6.281, 10.289], [2.41, 1.189, 8.235], [6.141, 0.869, 5.198], [1.188, 9.556, 13.391], [6.708, 7.78, 6.467], [5.9, 7.326, 11.935], [10.102, 2.615, 10.687], [10.083, 4.78, 9.647], [6.942, 8.6, 11.9], [2.882, 2.988, 12.276], [4.824, 8.987, 5.319], [7.979, 6.825, 6.885], [5.185, 2.043, 11.855], [4.653, 6.15, 9.837], [0.752, 3.7, 10.055], [10.348, 5.186, 8.12], [2.606, 0.353, 9.62], [8.333, 7.042, 9.77], [9.706, 1.882, 7.841], [1.745, 1.188, 10.681], [7.826, 8.718, 13.216], [7.16, 5.954, 10.136], [5.014, 4.557, 7.635], [5.392, 0.701, 10.996], [10.426, 5.354, 6.505], [1.465, 5.712, 6.053], [1.721, 1.832, 12.176], [2.128, 9.352, 9.267], [2.702, 5.34, 8.33], [8.939, 3.732, 10.27], [10.083, 3.88, 5.948], [1.819, 0.56, 13.182], [9.359, 0.531, 8.675], [7.016, 2.098, 5.825], [4.957, 0.007, 5.926], [5.346, 5.989, 5.377], [6.513, 0.741, 8.295], [1.21, 9.049, 7.958], [5.143, 7.518, 5.986], [9.977, 2.309, 6.294], [8.017, 8.345, 10.678], [7.551, 8.12, 15.786], [0.074, 4.716, 15.326], [9.336, 6.486, 6.009], [7.905, 10.429, 8.314], [4.041, 0.167, 10.309], [2.366, 6.455, 7.204], [0.948, 1.643, 5.959], [6.082, 9.953, 11.73], [6.294, 1.217, 9.783], [7.331, 5.355, 7.074], [10.287, 9.702, 14.311], [8.602, 1.874, 5.485], [4.022, 3.601, 9.933], [1.222, 7.476, 7.749], [6.362, 3.542, 5.425], [3.753, 7.246, 6.85], [2.174, 0.802, 6.639], [5.766, 5.996, 11.011], [5.979, 4.816, 6.355], [10.334, 9.829, 8.234], [5.356, 10.391, 7.524], [4.13, 4.898, 8.952], [1.809, 9.721, 6.611], [1.036, 8.501, 12.228], [4.306, 3.369, 11.535], [3.577, 0.885, 5.819], [9.58, 1.14, 10.174], [5.228, 4.706, 11.903], [7.35, 6.721, 16.497], [8.545, 7.534, 8.204], [7.717, 5.719, 21.975], [8.852, 4.206, 18.39], [2.465, 6.838, 22.272], [1.096, 4.475, 18.816], [0.334, 1.41, 18.187], [9.467, 1.586, 22.273], [10.186, 7.223, 15.47], [7.715, 8.245, 21.783], [7.586, 6.884, 18.108], [4.215, 4.254, 23.372], [4.207, 2.998, 21.789], [5.966, 8.21, 23.735], [2.465, 1.589, 22.273], [2.323, 6.968, 20.144], [5.967, 6.836, 22.267], [4.215, 9.503, 23.37], [2.468, 5.404, 23.802], [2.128, 8.744, 14.527], [9.552, 9.529, 19.734], [0.712, 8.244, 21.786], [7.944, 8.216, 19.676], [8.291, 9.709, 14.824], [4.366, 3.0, 19.502], [5.969, 5.402, 23.795], [0.714, 2.995, 21.791], [2.229, 9.622, 19.906], [3.88, 8.613, 19.701], [5.967, 1.587, 22.272], [9.466, 2.959, 23.743], [2.463, 8.211, 23.741], [5.966, 0.151, 23.798], [2.467, 0.153, 23.799], [4.215, 0.472, 21.98], [7.715, 2.995, 21.788], [6.118, 4.35, 19.576], [8.718, 3.349, 16.636], [7.734, 3.125, 19.646], [2.256, 6.004, 18.298], [0.9, 8.734, 16.06], [8.401, 5.547, 15.779], [6.038, 1.762, 20.02], [0.716, 9.5, 23.37], [7.716, 9.499, 23.368], [9.467, 0.149, 23.8], [9.553, 7.019, 20.183], [1.138, 7.837, 17.846], [5.926, 7.314, 20.089], [0.644, 8.455, 19.762], [2.557, 2.128, 20.073], [7.716, 0.47, 21.981], [0.744, 2.791, 19.652], [5.536, 6.007, 18.518], [9.465, 8.208, 23.738], [6.032, 0.657, 18.047], [3.831, 4.765, 18.66], [7.718, 4.253, 23.368], [4.654, 2.19, 17.76], [9.465, 5.402, 23.797], [3.976, 7.263, 18.184], [0.716, 4.251, 23.375], [4.608, 9.966, 18.554], [5.965, 2.962, 23.74], [5.966, 5.912, 16.545], [0.716, 0.468, 21.98], [0.718, 5.717, 21.982], [2.465, 2.962, 23.745], [9.468, 6.836, 22.268], [4.207, 8.247, 21.786], [9.408, 2.025, 20.212], [4.215, 5.721, 21.98], [2.347, 3.541, 15.403], [7.777, 2.021, 17.918], [2.105, 5.908, 16.26], [1.51, 0.25, 16.308], [7.495, 0.887, 13.897], [9.723, 10.107, 16.765], [8.928, 0.458, 18.85], [1.932, 5.558, 13.801], [6.546, 1.534, 14.938], [0.196, 0.854, 16.775], [7.291, 9.837, 18.775], [2.26, 7.256, 13.169], [5.109, 1.747, 14.666], [7.225, 2.857, 15.419], [6.745, 0.391, 16.061], [9.667, 5.939, 14.849], [3.808, 2.445, 15.862], [0.185, 2.419, 12.208], [1.81, 4.893, 15.129], [10.162, 7.228, 12.081], [10.048, 1.966, 15.935], [9.387, 5.999, 13.408]]}, "structure_after_r2SCAN": {"cell_angstrom": [10.5, 10.5, 29.0], "elements": "O O O O Si O O Si Si Si O O Si O O O O Si Si O O O O O Si Si O Si O O O O O Si Si Si O Si Si Si Si O O O O O O Si O O O O O O O O O O Si Si Si O O Si O O Si O O O Si O O O Hf O O Hf O O O Hf O O Hf O Hf Hf O O O O Hf Hf Hf O O O Hf Hf O O O O O O O Hf Hf Hf Hf O O Hf Hf O O O O Hf O O Hf Hf O Hf O Hf O O O Hf O O O O O O Hf O O O O O O O O O Li O P P O Li O O O P Li O P Li O O", "tags": "01001011111001110110111010011010100000000111001001101010000100000110111021211212122221222112111221122222221111111222111112112112121212122222121111111111111111111111", "positions_angstrom": [[6.782, 2.084, 7.438], [9.763, 6.298, 10.3], [2.41, 1.189, 8.235], [6.141, 0.869, 5.198], [1.413, 9.813, 13.628], [6.708, 7.78, 6.467], [5.987, 7.358, 11.943], [10.113, 2.632, 10.674], [10.094, 4.794, 9.649], [7.003, 8.659, 11.92], [2.878, 3.173, 12.261], [4.824, 8.987, 5.319], [7.979, 6.825, 6.885], [5.117, 2.037, 11.87], [4.681, 6.158, 9.828], [0.763, 3.706, 10.027], [10.348, 5.186, 8.12], [2.617, 0.366, 9.635], [8.381, 7.07, 9.786], [9.706, 1.882, 7.841], [1.826, 1.238, 10.723], [7.886, 8.897, 13.237], [7.197, 5.995, 10.125], [5.014, 4.557, 7.635], [5.383, 0.718, 10.99], [10.426, 5.354, 6.505], [1.465, 5.712, 6.053], [1.768, 1.968, 12.182], [2.103, 9.371, 9.282], [2.702, 5.34, 8.33], [8.947, 3.748, 10.269], [10.083, 3.88, 5.948], [1.956, 0.816, 13.288], [9.359, 0.531, 8.675], [7.016, 2.098, 5.825], [4.957, 0.007, 5.926], [5.346, 5.989, 5.377], [6.513, 0.741, 8.295], [1.21, 9.049, 7.958], [5.143, 7.518, 5.986], [9.977, 2.309, 6.294], [8.086, 8.378, 10.703], [8.136, 8.464, 15.958], [0.753, 5.124, 15.7], [9.336, 6.486, 6.009], [7.905, 10.429, 8.314], [4.067, 0.134, 10.278], [2.366, 6.455, 7.204], [0.948, 1.643, 5.959], [6.113, 9.99, 11.723], [6.284, 1.243, 9.777], [7.331, 5.355, 7.074], [10.536, 9.997, 14.594], [8.602, 1.874, 5.485], [4.047, 3.608, 9.931], [1.222, 7.476, 7.749], [6.362, 3.542, 5.425], [3.753, 7.246, 6.85], [2.174, 0.802, 6.639], [5.807, 6.033, 11.001], [5.979, 4.816, 6.355], [10.334, 9.829, 8.234], [5.356, 10.391, 7.524], [4.13, 4.898, 8.952], [1.809, 9.721, 6.611], [1.268, 8.742, 12.482], [4.331, 3.424, 11.54], [3.577, 0.885, 5.819], [9.611, 1.145, 10.172], [5.3, 4.729, 11.879], [8.05, 7.128, 16.816], [8.545, 7.534, 8.204], [8.577, 6.301, 22.312], [9.603, 4.666, 18.609], [3.325, 7.42, 22.608], [1.882, 5.117, 19.309], [1.444, 2.154, 18.361], [10.327, 2.168, 22.61], [10.872, 7.605, 16.011], [8.575, 8.827, 22.12], [8.372, 7.439, 18.382], [5.075, 4.836, 23.708], [5.067, 3.58, 22.125], [6.826, 8.793, 24.071], [3.325, 2.171, 22.61], [3.164, 7.553, 20.479], [6.827, 7.419, 22.603], [5.075, 10.086, 23.706], [3.328, 5.986, 24.138], [2.436, 9.121, 14.738], [10.37, 10.088, 20.111], [1.572, 8.826, 22.122], [8.777, 8.743, 20.004], [8.534, 9.959, 14.739], [5.219, 3.503, 19.846], [6.829, 5.985, 24.132], [1.574, 3.577, 22.127], [3.074, 10.187, 20.215], [4.705, 9.144, 20.033], [6.827, 2.169, 22.608], [10.326, 3.541, 24.08], [3.323, 8.793, 24.078], [6.826, 0.733, 24.135], [3.327, 0.735, 24.136], [5.075, 1.054, 22.316], [8.575, 3.577, 22.124], [6.963, 4.84, 19.939], [9.424, 3.77, 16.875], [8.57, 3.586, 19.939], [3.084, 6.533, 18.642], [1.46, 9.266, 16.453], [9.07, 5.95, 16.088], [6.888, 2.259, 20.339], [1.576, 10.082, 23.707], [8.576, 10.081, 23.705], [10.327, 0.732, 24.137], [10.398, 7.582, 20.5], [1.977, 8.374, 18.155], [6.786, 7.846, 20.443], [1.479, 9.035, 20.095], [3.413, 2.685, 20.434], [8.576, 1.052, 22.318], [1.611, 3.361, 19.986], [6.347, 6.495, 18.925], [10.325, 8.79, 24.074], [6.828, 1.127, 18.297], [4.638, 5.28, 19.073], [8.578, 4.835, 23.705], [5.471, 2.685, 18.098], [10.325, 5.984, 24.134], [4.816, 7.766, 18.533], [1.576, 4.834, 23.711], [5.418, 10.442, 18.81], [6.825, 3.544, 24.076], [6.71, 6.265, 16.963], [1.576, 1.05, 22.317], [1.578, 6.299, 22.318], [3.325, 3.544, 24.082], [10.328, 7.418, 22.605], [5.067, 8.829, 22.122], [10.281, 2.57, 20.498], [5.075, 6.303, 22.317], [2.957, 3.829, 15.75], [8.556, 2.462, 18.184], [2.86, 6.181, 16.651], [2.294, 0.772, 16.403], [7.855, 1.243, 13.956], [10.682, 10.697, 17.351], [9.727, 0.893, 19.047], [2.637, 5.88, 14.181], [7.152, 1.956, 15.143], [1.1, 1.441, 17.063], [8.109, 10.325, 19.037], [2.61, 7.576, 13.493], [5.712, 2.252, 15.015], [7.994, 3.187, 15.575], [7.41, 0.778, 16.234], [10.382, 6.383, 15.265], [4.455, 2.816, 16.289], [0.202, 2.471, 12.191], [2.501, 5.213, 15.506], [10.506, 7.43, 12.216], [10.787, 2.436, 16.222], [10.126, 6.509, 13.823]]}, "run_times": ["melt and quench of 2 cells with the learned potential PET-MAD, 64 runs (164 atoms): 2,331 to 5,961 s each on 4 vCPUs (AMD EPYC, Intel Xeon).", "r²SCAN relaxation, 128 runs (164 atoms): 110 to 1,378 s each on 16 vCPUs (AMD EPYC, Intel Xeon).", "HSE06 single point, 4 runs (164 atoms): 411 to 694 s each on 16 vCPUs (AMD EPYC, Intel Xeon)."]}